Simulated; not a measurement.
{"what": "Modifying a surface, as before an etch: added S, on bare Au(100)", "coverage": "8 S atoms in the cell, which is 5.9 per nm², or 1/2 for each (1×1) cell of the unreconstructed face", "series": "The coverage changes, through 1, 4, 8, 12, 16 and 24 in the cell.", "method": "Plane-wave PAW DFT in our DFT code, with a smooth cutoff centred on 570 eV, a Γ-centred 3×3 mesh, a dipole correction, and Gaussian smearing of 0.2 eV, extrapolated to zero. Slabs and gases were relaxed in r²SCAN+rVV10. RPBE and rev-vdW-DF2 are single points on the r²SCAN+rVV10 structures and lattice, and of those only rev-vdW-DF2 has dispersion. The cell keeps the untreated lattice, so a modified layer can be strained. Energies have no zero-point, thermal or spin–orbit terms, and none is a barrier. Each slab's energy had a search for lower electronic states, spin-polarised ones included. Each gas is the lowest of a few shapes, in each functional's own lowest spin, which needn't be the measured ground state.", "starting_surface": "Au₈₀, over 134.5 Å². The slab was cut from the bulk crystal, with 5 atomic layers. The lowest 2 are held at the bulk's places. It lacks any reconstruction that needs a larger cell or another number of atoms, which the real clean face can have.", "search": "Basin hopping with short anneals, on the learned potentials PET-MAD-XS and PET-MAD-S (1.6), which have no spin, tried 16,843 structures, with the added atoms on the surface, in its bonds and beneath it. From the lowest, 200 more were tried on another learned potential. The lowest structures on like materials, at a neighbouring coverage (after a further search) and with other added elements were also tried here, first on a learned potential. The surface's own atoms could move, but none was added or lost. A structure didn't count if a molecule had come off, if two like added atoms had bonded, if one lay among the held atoms, or if it stood over 6 Å above the starting top. DFT calculated 20 of them and relaxed 14, with PET-MAD-S choosing the optimiser's steps. DFT ranked them without spin, apart from the few that had a search for lower states. The lowest in this cell needn't be the real surface's form, nor one that it can reach.", "known_errors": "This kind's check against measurements passed for structures, and missed for energies and levels. In r²SCAN+rVV10, 25 bond lengths of adatoms on metals, Si and Ge were off by a mean 1.3% (0.03 Å), and the commonest site was right in all 30 layers, though for I on Ni(100) the lowest structure was a rebuilt one, and not the measured overlayer. It overbound H, O, Cl and I on metals by a mean 12% of the bond to the free atom (0.41 eV in 14 cases, against a mark of 8%), and by 28% in the four with a halogen. On those 14, rev-vdW-DF2 erred by 12% and RPBE by 5%. They take the lowest calculated coverage, which can be below the measured one. In r²SCAN+rVV10, eight changes of a work function, ionisation energy or electron affinity were off by a mean 38% (0.51 eV, against a mark of 25%), and 11 of 12 measured signs were right. The largest error was 87% (2.6 eV), for O on diamond, where the search found a rebuilt layer that the real surface needn't have. Against nine measured enthalpies of reactions among main-group gases, the bare electronic energies were off by a mean 2% (0.16 eV) in r²SCAN+rVV10, 8% in RPBE, 5% in rev-vdW-DF2 and 2% in HSE06. Against four of tungsten's fluorides, which also lack spin–orbit coupling, r²SCAN+rVV10 overbound by a mean 7% (0.9 eV). Removal energies haven't been checked against measurements, and aren't etch rates. They can jump by several eV between coverages, with how well the hole heals. Of about 1,600 whose remaining atoms another calculation also reached, a fifth were over 10% lower with the rest in its lowest known form. RPBE's removal energies can be far below the others'. In one test each on Si, TiN and HfO₂, relaxing the slabs in RPBE at its own volume raised them by 1, 5 and 19% (up to 0.65 eV), which closed under a fifth of that difference. A second search, twice as hard and from another seed, ended over 0.05 eV a cell above or below the first in 3 of 78 plain overlayers, and in 33 of 76 rebuilt layers. Those 33 differed by a median 3% of the mean reaction energy (0.04 eV), and four by over 10%. On the same structures and one k-point, VASP differed from our DFT code by a mean 0.7% in both 173 reaction energies (0.01 eV) and 100 removal energies (0.03 eV). Lower structures can still have been missed. A rebuilt layer's shift of levels depends on the structure that its search ended in, which all the methods share. In 76 such layers a second search moved it by a mean 22% (0.24 eV) in r²SCAN+rVV10, and by up to 2 eV, with a change of sign. It moved 78 plain overlayers' shifts by a mean 4%, and seven of those by 0.05 to 0.5 eV.", "lowest_structure_in_r²SCAN+rVV10": "Back bonds broken in the cell: 28. Added atoms that lie beneath a neighbour: 2. Atoms other than H, N, O, S and halogens that lie over 1.2 Å from the starting places that they best match: 8 Au (up to 4.4 Å; 4 lifted by over 1.5 Å, and at most 2.2). With so many moved, another matching of the atoms could give far fewer broken and new bonds. New bonds among the surface's own atoms: 6 Au–Au.", "reaction_energies_eV (negative is downhill)": [{"reaction": "1/2 S₂(g) → S(surface)", "mean_from_the_starting_surface": {"r²SCAN+rVV10": -1.27, "RPBE": -0.8, "rev-vdW-DF2": -1.18}, "methods_on_its_sign": "they agree", "mean_from_4_to_8_in_the_cell": {"r²SCAN+rVV10": -1.01, "RPBE": -0.75, "rev-vdW-DF2": -0.98}}, {"reaction": "S(g) → S(surface)", "mean_from_the_starting_surface": {"r²SCAN+rVV10": -3.7, "RPBE": -3.14, "rev-vdW-DF2": -3.64}, "methods_on_its_sign": "they agree"}, {"reaction": "H₂S(g) → S(surface) + H₂(g)", "mean_from_the_starting_surface": {"r²SCAN+rVV10": -0.46, "RPBE": -0.03, "rev-vdW-DF2": -0.41}, "methods_on_its_sign": "too near zero to tell"}], "taking_off_an_atom": {"about": "The energy to take one atom of the surface into the gas, alone or with ligands from within 5 Å. PET-MAD-S ranked up to 12 unlike atoms that have enough within that reach, mostly with only their own and the nearest others, and DFT relaxed what the easiest of those left behind. That had no further search, so each value is an upper bound on its reaction's energy in this cell. A lone atom was taken from a modified site. Bonds and moves are net changes, since a like atom can drop into the hole. Only these products were tried.", "from_this_surface": [{"leaves_as": "Au(g)", "its_unpaired_electrons_in_r²SCAN+rVV10": 1, "energy_eV": {"r²SCAN+rVV10": 4.16, "RPBE": 3.04, "rev-vdW-DF2": 3.77}, "methods_on_the_sign": "they agree", "bonds_cut": {"Au–Au": 9, "Au–S": 1}, "net_bonds_gained_by_the_rest": {"Au–Au": 1, "Au–S": 1}, "atoms_tried": 5, "largest_move_of_the_rest_Å": 1.31}], "from_the_starting_surface": [{"leaves_as": "Au(g)", "its_unpaired_electrons_in_r²SCAN+rVV10": 1, "energy_eV": {"r²SCAN+rVV10": 4.23, "RPBE": 2.85, "rev-vdW-DF2": 3.81}, "methods_on_the_sign": "they agree", "bonds_cut": {"Au–Au": 8}, "atoms_tried": 1, "largest_move_of_the_rest_Å": 0.12}]}, "the_modified_layer": {"about": "All in r²SCAN+rVV10, as means over each group. For the surface's own atoms, two numbers are the values before and after the modification. Bonds are judged by distance. A back bond joins two of the starting surface's atoms, other than H and terminal groups, and counts as broken once it's 25% longer or another atom has gone into it. ICOHP (more negative for a stronger covalent bond, and not a bond energy) and the bond order ICOBI come from our DFT code's own, still provisional projection, and compare only between bonds of the same elements. Bader's charges are left out where their basins are in doubt. Löwdin's depend on the projection, and show only trends.", "added_atoms": [{"atoms": "6 S, bonded to 3 Au", "height_over_those_Å": 0.91, "Bader_charge_e": -0.31, "Löwdin_charge_e": -0.49, "S–Au": {"length_Å": 2.351, "range_Å": [2.31, 2.43], "ICOHP_eV": -2.76, "ICOBI": 0.46}}, {"atoms": "2 S, bonded to 4 Au, with at least one of those over 0.6 Å above it", "height_over_those_Å": 0.63, "Bader_charge_e": -0.33, "Löwdin_charge_e": -0.51, "S–Au": {"length_Å": 2.433, "range_Å": [2.38, 2.49], "ICOHP_eV": -2.12, "ICOBI": 0.34}}], "lowest_and_highest_added_atom_over_the_starting_top_Å": [-0.04, 2.43], "mean_distance_to_the_nearest_like_added_atom_Å": {"S": 4.04}, "the_surface's_atoms": [{"atoms": "10 Au, bonded to 1 S of the added atoms", "rise_Å": 0.0, "Bader_charge_e": [-0.01, 0.08], "change_of_Löwdin_charge_e": 0.18, "back_bonds_an_atom": {"before": 9.6, "kept": 8.4, "broken": 1.2, "new": {"Au": 0.4}}, "kept_back_bonds": {"to": "Au", "length_Å": [2.894, 2.927], "ICOHP_eV": [-0.69, -0.64], "ICOBI": [0.105, 0.096]}}, {"atoms": "4 Au, bonded to 2 S of the added atoms", "rise_Å": 0.64, "Bader_charge_e": [-0.05, 0.16], "change_of_Löwdin_charge_e": 0.32, "back_bonds_an_atom": {"before": 8.0, "kept": 5.0, "broken": 3.0, "new": {"Au": 0.5}}, "kept_back_bonds": {"to": "Au", "length_Å": [2.893, 3.021], "ICOHP_eV": [-0.73, -0.43], "ICOBI": [0.121, 0.068]}}, {"atoms": "4 lifted Au, bonded to 2 S of the added atoms", "rise_Å": 2.24, "Bader_charge_e": [-0.04, 0.16], "change_of_Löwdin_charge_e": 0.33, "back_bonds_an_atom": {"before": 8.0, "kept": 3.0, "broken": 5.0, "new": {"Au": 1.0}}, "kept_back_bonds": {"to": "Au", "length_Å": [2.898, 2.895], "ICOHP_eV": [-0.84, -0.49], "ICOBI": [0.142, 0.081]}}], "broken_back_bonds_in_the_cell": 28}, "levels_eV": {"work_function_before_and_after": {"r²SCAN+rVV10": [5.12, 5.62], "RPBE": [4.85, 5.32], "rev-vdW-DF2": [5.31, 5.65]}, "its_change": {"r²SCAN+rVV10": 0.5, "RPBE": 0.47, "rev-vdW-DF2": 0.34}}, "other_structures": {"others_that_r²SCAN+rVV10_relaxed_to_within_0.01_to_0.2_eV_a_cell": 7, "some_with_other_sites_or_bonds (which needn't be the next lowest)": [{"r²SCAN+rVV10_energy_above_this_one_eV_a_cell": 0.23, "added_atoms": "4 S bonded to 4 Au, with at least one of those over 0.6 Å above it; 2 S bonded to 3 Au; 2 S bonded to 4 Au. Broken bonds of the surface's own: 48. New ones: 4."}, {"r²SCAN+rVV10_energy_above_this_one_eV_a_cell": 1.65, "added_atoms": "8 S bonded to 4 Au. Broken bonds of the surface's own: 0."}]}, "structure": {"about": "Relaxed in r²SCAN+rVV10, in Cartesian Å, and without its 48 deepest atoms.", "cell": [[11.597, 0.0, 0.0], [0.0, 11.597, 0.0], [0.0, 0.0, 28.0]], "added": ["S 7.25 6.69 12.61", "S 1.45 6.69 12.61", "S 4.35 3.08 12.14", "S 10.15 3.07 12.14", "S 4.35 8.78 11.88", "S 10.15 8.78 11.88", "S 1.45 0.38 10.14", "S 7.25 0.38 10.14"], "others": ["Au 8.70 4.89 12.42", "Au 2.90 4.89 12.42", "Au 5.80 4.89 12.42", "Au 11.60 4.89 12.42", "Au 2.87 10.20 10.82", "Au 5.83 10.20 10.82", "Au 8.67 10.20 10.82", "Au 0.03 10.20 10.82", "Au 1.45 7.38 10.28", "Au 7.25 7.38 10.28", "Au 4.35 7.13 10.17", "Au 10.15 7.13 10.17", "Au 1.45 4.24 10.04", "Au 7.25 4.24 10.04", "Au 4.35 4.18 9.99", "Au 10.15 4.18 9.99", "Au 5.81 8.71 8.22", "Au 8.68 8.71 8.22", "Au 2.88 8.71 8.22", "Au 0.01 8.71 8.22", "Au 2.96 11.59 8.20", "Au 8.76 11.59 8.20", "Au 11.53 11.59 8.20", "Au 5.73 11.59 8.20", "Au 11.60 5.80 8.13", "Au 2.90 5.80 8.13", "Au 5.80 5.80 8.13", "Au 8.70 5.80 8.13", "Au 0.02 2.83 8.06", "Au 5.82 2.83 8.06", "Au 8.68 2.84 8.06", "Au 2.88 2.83 8.06"]}, "run_times": ["r²SCAN+rVV10 relaxation of the starting surface in our DFT code, with other functionals' single points (80 atoms): 1,830 s on 16 vCPUs (AMD EPYC).", "r²SCAN+rVV10 relaxations of a gas in our DFT code, with other functionals' single points, 5 runs (1 to 3 atoms): 29 to 671 s each on 8 vCPUs (AMD EPYC).", "relaxations with the treatment undone, on the learned potential PET-MAD-S (1.6): 18 s on 32 vCPUs (AMD EPYC).", "r²SCAN+rVV10 relaxations of the surfaces that products leave behind, in our DFT code, with other functionals' single points, 2 runs (79 to 87 atoms): 999 to 1,582 s each on 32 vCPUs (AMD EPYC).", "basin hopping on the learned potentials PET-MAD-XS and PET-MAD-S (1.6), 3 runs (88 atoms): 1,240 to 1,727 s each on 16 vCPUs (AMD EPYC).", "random changes to structures, with no calculation: 8 s on 4 vCPUs (AMD EPYC).", "relaxations with a learned potential, and not DFT, 4 runs (88 atoms): 1 to 10 s each on one shared H100.", "r²SCAN+rVV10 relaxations of a coverage's candidates in our DFT code, with other functionals' single points (88 atoms): 6,347 s on 32 vCPUs (AMD EPYC)."]}